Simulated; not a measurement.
{"formula": "LaAuGe", "space_group": "P6_3mc", "property": "Seebeck coefficient against doping and temperature", "of": {"carriers": "electrons"}, "method": {"name": "Boltzmann equation at a constant relaxation time, on r²SCAN's bands with spin–orbit coupling", "program": "The DFT code and BoltzTraP2 26.3.1", "known_error": "In our tests on six undoped semimetals at 300 K, it had the wrong sign in four, and missed the measured coefficients by 9 to 177 μV/K. In later tests with the DFT code on ScAs and WSi₂, whose bands overlap by over 1 eV, it had the right signs, and missed their small coefficients by up to 7 μV/K. Our only test on a doped crystal whose bands overlap by over 0.1 eV in r²SCAN was Cu₃SbSe₄, which is really a semiconductor, and there it missed measured coefficients by up to 340 μV/K. Our checks add no k-points between the lines that a note describes, so a value can occasionally be off by several times what they show, above all where many bands cross near an edge, as in a supercell."}, "notes": ["Each mass is that of one parabolic band with as many electrons and the same conductivity or Seebeck coefficient. Those are of the electrons alone, and count the undoped crystal's own among them.", "The values without an axis are for grains of all orientations side by side.", "While one sign of carrier conducts, the coefficient depends on how the relaxation time changes with energy, and not on its length. The second set of values has scattering in proportion to the density of states, which in doped crystals missed measurements by more, nearly always falling short, and sometimes had the wrong sign. Among undoped semimetals it had the measured sign in CoSi, NbP, NbAs, TaAs and ScAs, but on r²SCAN's bands not in Fe₂VAl.", "Doping only moves the Fermi level in the static crystal's bands, which is crude at 10²¹ per cm³. Phonon drag and polarons are left out, and whether the crystal can be so doped or so heated isn't calculated."], "caution": "Some of these results are doubtful; see the notes after them.", "values": {"net_doping_per_cm3": [1e+18, 1e+19, 1e+20, 1e+21], "seebeck_coefficient_microvolt_per_K": {"300 K": [-8, -8, -9, -16], "600 K": [-8, -9, -11, -30], "900 K": [-7, -7, -10, -34]}, "seebeck_coefficient_with_scattering_by_density_of_states_microvolt_per_K": {"300 K": [52, 51, 48, 36], "600 K": [85, 85, 86, 83], "900 K": [76, 76, 80, 97]}, "seebeck_coefficient_by_axis_microvolt_per_K": {"a": {"300 K": [-5, -5, -6, -7], "600 K": [1, 0, -1, -11], "900 K": [9, 9, 7, -8]}, "c": {"300 K": [-27, -27, -31, -59], "600 K": [-67, -68, -74, -109], "900 K": [-102, -103, -108, -134]}}, "conductivity_over_relaxation_time_1e18_per_ohm_m_s": {"300 K": [51, 51, 52, 59], "600 K": [54, 54, 54, 60], "900 K": [58, 58, 58, 62]}, "conductivity_over_relaxation_time_by_axis_1e18_per_ohm_m_s": {"a": {"300 K": [68, 68, 68, 73], "600 K": [70, 70, 70, 73], "900 K": [74, 74, 74, 74]}, "c": {"300 K": [19, 19, 20, 31], "600 K": [22, 22, 23, 35], "900 K": [25, 25, 26, 38]}}, "undoped_seebeck_coefficient_microvolt_per_K": {"300 K": -8, "600 K": -8, "900 K": -7}, "undoped_seebeck_coefficient_with_scattering_by_density_of_states_microvolt_per_K": {"300 K": 52, "600 K": 85, "900 K": 76}, "undoped_seebeck_coefficient_by_axis_microvolt_per_K": {"a": {"300 K": -5, "600 K": 1, "900 K": 9}, "c": {"300 K": -27, "600 K": -67, "900 K": -102}}, "undoped_conductivity_over_relaxation_time_1e18_per_ohm_m_s": {"300 K": 51, "600 K": 54, "900 K": 58}, "undoped_conductivity_over_relaxation_time_by_axis_1e18_per_ohm_m_s": {"a": {"300 K": 68, "600 K": 70, "900 K": 74}, "c": {"300 K": 19, "600 K": 22, "900 K": 25}}, "undoped_carriers_of_each_sign_per_cm3": {"300 K": 4.4e+20, "600 K": 5e+20, "900 K": 6e+20}, "fermi_level_above_the_conduction_band_bottom_eV": {"300 K": [0.1, 0.1, 0.11, 0.18], "600 K": [0.07, 0.07, 0.08, 0.16], "900 K": [0.04, 0.04, 0.05, 0.13]}, "conductivity_mass_in_electron_masses": {"300 K": [0.94, 0.95, 0.97, 1.2], "600 K": [1.1, 1.1, 1.1, 1.3], "900 K": [1.3, 1.3, 1.3, 1.4]}, "seebeck_mass_in_electron_masses": {"300 K": [2.0, 2.0, 2.0, 2.3], "600 K": [2.3, 2.3, 2.3, 2.7], "900 K": [2.6, 2.6, 2.7, 2.9]}, "highest_power_factor_over_relaxation_time_1e10_W_per_m_K2_s": {"300 K": 1.5, "600 K": 5.3, "900 K": 7.3}, "doping_at_that_power_factor_per_cm3": {"300 K": 1e+21, "600 K": 1e+21, "900 K": 1e+21}, "seebeck_coefficient_at_that_power_factor_microvolt_per_K": {"300 K": -16, "600 K": -30, "900 K": -34}, "overlap_of_these_bands_eV": 0.48}, "structure": {"cell": {"a": 4.484, "c": 8.246}, "sites": [["La", "2a", 0, 0, 0], ["Au", "2b", "1/3", "2/3", 0.2392], ["Ge", "2b", "1/3", "2/3", 0.7705]], "relaxed_in": "r²SCAN", "starting_structure": "a measured one from the Crystallography Open Database"}, "ground_state": {"method": "r²SCAN", "program": "dft", "energy_above_hull_meV_per_atom": 0, "magnetic_order": "none"}, "notes_on_the_results": {"notes": ["The undoped crystal's own electrons and holes change the coefficient by 10 μV/K or more up to 10²¹ per cm³ at 300 K, up to 10²¹ at 600 K and up to 10²¹ at 900 K, and the second set's often at heavier doping and lower temperature too. Those values hang on the overlap, and on giving electrons and holes the same relaxation time. r²SCAN can close a real gap.", "The bands have an overlap of 0.48 eV, against an overlap of 0.50 eV without spin–orbit coupling. A narrow gap or an overlap can change much with the method, and these results with it. r²SCAN puts empty f bands too low and filled ones too high, so these results would be unreliable if the narrow f bands of La lay near a band edge, which this calculation doesn't tell.", "Within 0.3 eV of their bottom, the conduction bands have minima at M (3 valleys). Valleys with a barrier of under 15 meV between them count as one. Where two bands cross, the interpolation can make the crossing look like a valley.", "The sums count the calculated bands' states within 1.2 eV of the band edges, with BoltzTraP2's limit on the Fermi function's argument (fd._FD_XMAX) set to 60. For the second set, our script finds the mean squared velocity at each energy in bins of 0.005 meV, on up to eight randomly shifted k-meshes.", "BoltzTraP2 interpolated the bands from 3,504 k-points that symmetry leaves distinct, and misses further points near the edges by about 2 meV. The crystal's lattice planes lie up to 8.2 Å apart, so each k-point near a band edge was put on a line of 20 across the zone, at right angles to those planes. As a check, the sums were repeated with lines of half as many, and with a Fourier series that is smoother from one line to the next, and on a coarser mesh of the interpolated bands, each time with other random shifts. That changes the given tables of Seebeck coefficients and conductivities by 3% or less, with a coefficient's size taken as at least 86 μV/K and at most 500.", "If the real crystal has a gap, even HSE06 may leave it too narrow or closed, since the structure was relaxed without one, which can move the bonds that set it.", "The undoped values hang on the overlap, and the coefficient above all on the assumption that electrons and holes have the same relaxation time. At 300, 600 and 900 K the two sets disagree even in its sign, so the bands alone don't settle it.", "The highest power factor is sought among the dopings of 10¹⁷ to 10²¹ per cm³ that give the coefficient the carriers' own sign, and leave the Fermi level within 0.5 eV of the overlap. At 300, 600 and 900 K it is still rising at one of those limits. At 300, 600 and 900 K its coefficient is under 100 μV/K in size, so the carriers' own conduction of heat would leave a poor thermoelectric."]}, "run_times": {"this_property": ["r²SCAN+SOC single point with band energies, 4 runs (6 atoms, 405 k-points): from 20 s (bands at 36 k-points) to 48 s (bands at 239 k-points) on 16 vCPUs (AMD EPYC), summing to 2.5 min.", "r²SCAN+SOC single point with band energies, 12 runs (6 atoms, 405 k-points): from 4.5 min (bands at 234 k-points) to 9.0 min (bands at 235 k-points) on 4 vCPUs (Intel Xeon), summing to 80 min.", "BoltzTraP2, band interpolation and Boltzmann transport, 3 runs (6 atoms, 18 bands): from 2.7 min to 5.8 min (both of those: 3,504 irreducible k-points) on 4 vCPUs (Intel Xeon), summing to 13 min.", "BoltzTraP2, band interpolation and Boltzmann transport (6 atoms, 18 bands, 3,504 irreducible k-points): 4.8 min on 16 vCPUs (AMD EPYC).", "BoltzTraP2, band interpolation and search for valleys (6 atoms, 18 bands, 693 irreducible k-points): 33 s on 4 vCPUs (Intel Xeon).", "Together these used 8.1 vCPU-hours."]}}